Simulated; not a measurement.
{"formula": "NdTe2", "space_group": "P4/nmm", "property": "the band gap in LAK, TASK, mTASK or HLE17, semilocal stand-ins for a hybrid", "method": {"name": "a meta-GGA made for gaps, starting from the crystal as relaxed in r²SCAN+rVV10", "program": "VASP 6.6.1", "settings": {"functional": "LAK"}, "run_in": "LAK", "in_general": "Each meta-GGA is self-consistent on the ground state's structure and magnetic order, without spin–orbit coupling. In our tests against measured gaps, mean errors for s–p semiconductors and wide-gap insulators were: TASK +0.1 and −0.5 eV, mTASK +0.4 and +0.5, LAK −0.2 and −2.4, HLE17 −0.3 and −1.7, and r²SCAN −0.6 and −2.5. All were low for oxides with empty d shells, and TASK averaged −0.7 in oxides and fluorides. VASP gives the levels, and our own scripts find the band edges. Any check in GPAW calls Libxc through a wrapper of our own for LAK and HLE17, and makes some of its PAW files afresh.", "caveats": ["Our PAW files hold the 4f electrons of Nd in the core, as those of a trivalent ion, so its 4f moments and levels are left out unless a method treats that shell by name."]}, "values": {"band_gap_in_LAK_in_eV": 0, "excess_of_the_least_direct_gap_over_the_band_gap_in_LAK_in_eV": null}, "structure": {"origin_choice": 2, "cell": {"a": 4.498, "c": 9.087}, "sites": [["Nd", "2c", 0.25, 0.25, 0.2711], ["Te", "2a", 0.75, 0.25, 0], ["Te", "2c", 0.25, 0.25, 0.6305]], "relaxed_in": "r²SCAN+rVV10", "starting_structure": "a calculated one from the Materials Project"}, "notes_on_the_results": {"notes": ["Band gap in LAK, by VASP, on the structure that r²SCAN+rVV10 gave: none, so it is a metal.", "Band gap in r²SCAN+rVV10 itself, by our DFT code in the ground state: none, so it is a metal."]}, "run_times": {"this_calculation": ["VASP, LAK ground state and band-edge search (6 atoms, 128 k-points): 70 s on 16 vCPUs (AMD EPYC)."]}}